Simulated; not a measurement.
{"step": "SiH3N(C(CH3)(NCH(CH3)2))(CH(CH3)2)* → iPr-amd* + SiH3*", "abbreviations": {"iPr-amd": "N,N'-diisopropylacetamidinate, C8H17N2"}, "face": "CoSi(100)", "about": "Part of a network of reactions for the thermal atomic layer deposition of CoSi on itself. The slab was cut from the crystal at rev-vdW-DF2's lattice (a = 4.419 Å), and is 7.5 Å thick, with its lowest 50% of atoms held and Co and Si outermost. In rev-vdW-DF2 it had the lowest surface energy, by only 1 to 3%, of 29 endings of 6 low-index faces that aren't polar, each in its smallest cell, at chemical potentials midway between those of the film's equilibria with its two neighbouring solids. In rev-vdW-DF2's tests of this slab with Cl, CO and an adatom, a finer k-mesh than the energies' moved an energy of adsorption by up to 0.008 eV (0.5%), a wider cell (where the site was the same) by 0.005 eV (0.3%), and more held layers by 0.01 eV (0.7%), where the percentages are of those energies' mean size. The clean slab has no moment in rev-vdW-DF2, but r²SCAN+rVV10 has a magnetic state that is 20 meV an atom lower, which isn't used.", "method": "Plane-wave PAW DFT in our DFT code. rev-vdW-DF2 made the structures and vibrations, from starts that learned potentials proposed, and r²SCAN+rVV10, optB88-vdW and RPBE are single points on those structures. optB88-vdW is close kin to rev-vdW-DF2, so their agreement shows little, and RPBE has no dispersion, so it binds large fragments too weakly. A star marks what is adsorbed. Each fragment is alone in its cell on a clean face, where a film that grows is crowded and rough. Energies are electronic, with no zero-point energy unless they say so. The slab is Co64Si64, with its lowest 64 atoms held, in a cell of 1.56 nm² by 27.5 Å, with a dipole correction. Its k-mesh is 2×2 shifted for structures and 2×2 shifted for energies, which are extrapolated from a Gaussian smearing of 0.2 eV. Each energy had a search for lower electronic states. rev-vdW-DF2's also tested for a magnet, and the other methods have spin only where it found one. Wavenumbers are with the slab held still, so by the reduced mass the stretch of a bond to one of its atoms is too low, by up to about half where that atom is much the lighter. Reactants and products are each at their lowest found, and apart, from runs that aren't among those timed here. For a metal complex that any cycle doses, a whole silane, H2, O2, O3 and N2O, that is only among the forms in which it lands from the gas. Free molecules and solids were relaxed in rev-vdW-DF2 too, in cells and meshes of their own, and each method has one cutoff for them and the slab. Atoms count as bonded within 1.22 times the sum of their covalent radii plus 0.1 Å, and hollows of different stacking aren't told apart.", "search": "The learned potential PET-MAD began 18 scans and 40 guesses with the bonds half made, and refined the lowest, which it also tried at 24 other places. Another learned potential climbed from 32 copies of the lowest tops. DFT tried 3 of the lowest paths, and a lower one may exist. Moves between sites and conformers are taken to be faster than the step. One calculator jumped between all these structures, which is the likely cause of any warning on its trajectory's energy.", "known_errors": ["Against 15 barriers of small molecules on Ru, Rh, Ir and NiAl, derived from measurements (three are those of functionals that match molecular beams, one of them RPBE), the mean absolute error was 0.41 eV (46% of the mean size) in rev-vdW-DF2, 0.50 (55%) in r²SCAN+rVV10, 0.35 (39%) in optB88-vdW and 0.16 (18%) in RPBE. On average rev-vdW-DF2 put the 7 from the gas 0.56 eV (77%) too low, the 5 splittings on the surface 0.29 eV (31%) too low and the 3 recombinations 0.28 eV (22%) too high. In rev-vdW-DF2, 29 differences between them of over 0.2 eV (0.87 on average) were 58% off, and 86% had the right sign. So rev-vdW-DF2 missed our pass mark (0.2 eV and 25%, with differences under 50% off and 85% right in sign). RPBE met it. Trends between faces are barely tested. No measured case had a halogen, a precursor or a large ligand, or was on Mo or a silicide.", "A random 162 steps were searched again on PET-MAD alone, about three times as hard and from another seed. In rev-vdW-DF2 its top was over 0.1 eV lower (about 14% of a typical barrier) in 24, and that much higher in 11. Only 10 of the lower ones were converged saddles that lead to the products, and those were at most 0.5 eV lower.", "As a test of the program alone, VASP made r²SCAN+rVV10 single points on the same structures for 1099 steps of smaller fragments without spin. Its barriers differed from our DFT code's by a mean 0.004 eV (0.6% of their mean size), and by at most 0.03."], "outcome": "The top is a saddle that was converged on DFT's forces, with a negative curvature along its mode. DFT relaxations from its two sides gave the structures before and after it. Those could stop at 0.05 eV/Å, so either may be a shelf and no true minimum.", "top_above_the_reactants_eV": {"r²SCAN+rVV10": 1.77, "optB88-vdW": 1.65, "RPBE": 1.79}, "top_above_the_free_molecule_eV": {"r²SCAN+rVV10": -1.09, "optB88-vdW": -0.86, "RPBE": 1.55, "signs": "differ, but only by RPBE's"}, "reaction_energy_eV": {"rev-vdW-DF2": -0.49, "r²SCAN+rVV10": -0.6, "optB88-vdW": -0.43, "RPBE": -0.77, "range": "0.34 eV, 59% of their mean size (0.17 eV without RPBE)", "signs": "agree"}, "rates": {"about": "By transition-state theory, at kT/h over the highest in free energy of the top and the two sides, with no tunnelling, diffusion or count of equivalent paths. Where two fragments meet, a constant is per site, and is to be multiplied by both coverages. The adsorbate's atoms vibrate harmonically on a rigid slab, with imaginary modes and those under 50 cm⁻¹ raised to that, which understates the entropy of what is loosely bound.", "°C": [200, 300, 400], "forward": {"rev-vdW-DF2_zero_point_change_to_the_top_eV": -0.11, "rev-vdW-DF2_prefactor_over_the_top_at_300_°C_per_s": "1.6e+12", "log10_rate_constant_per_s": {"rev-vdW-DF2": [-4.6, -1.6, 0.5], "r²SCAN+rVV10": [-5.6, -2.4, -0.2], "optB88-vdW": [-4.2, -1.3, 0.7], "RPBE": [-5.8, -2.6, -0.4], "range": [1.6, 1.3, 1.1], "range_without_RPBE": [1.4, 1.1, 0.9]}}, "backward": {"rev-vdW-DF2_zero_point_change_to_the_top_eV": -0.08, "rev-vdW-DF2_prefactor_over_the_top_at_300_°C_per_s": "6.1e+11", "log10_rate_constant_per_s": {"rev-vdW-DF2": [-10.4, -6.5, -3.8], "r²SCAN+rVV10": [-12.6, -8.3, -5.3], "optB88-vdW": [-9.4, -5.7, -3.1], "RPBE": [-14.6, -10.0, -6.8], "range": [5.2, 4.3, 3.7], "range_without_RPBE": [3.2, 2.6, 2.2]}}, "from_the_gas": {"about": "Of an ideal gas that is trapped at every collision, and then either leaves or takes this step, on 15 sites a nm².", "collisions_per_site_and_s_at_10_Pa": [6200.0, 5600.0, 5200.0], "log10_chance_per_collision": {"rev-vdW-DF2": [0.0, -0.3, -1.1], "r²SCAN+rVV10": [0.0, 0.0, -0.1], "optB88-vdW": [0.0, -0.2, -1.0], "RPBE": [-23.9, -21.1, -19.1], "range": [23.9, 21.1, 19.0], "range_without_RPBE": [0.0, 0.3, 1.0]}}}, "in_rev-vdW-DF2": {"apart": {"SiH3N(C(CH3)(NCH(CH3)2))(CH(CH3)2)*": "N to 1 Co; N to 1 Si; Si to 1 Co and 1 Si; H to 1 Co", "iPr-amd*": "N to 1 Co; N to 1 Si", "SiH3*": "Si to 2 Co and 2 Si; H to 1 Co"}, "along_the_path": {"before": {"eV_against_the_top_on_the_structures_mesh": -0.95, "parting_N17–Si18_Å": 1.86, "bonded": "N to 1 Co; Si to 1 Co; H to 1 Co"}, "top": {"eV_against_the_top_on_the_structures_mesh": 0.0, "parting_N17–Si18_Å": 2.77, "bonded": "N to 1 Co and 1 Si; Si to 1 Co and 1 Si; H to 1 Co"}, "after": {"eV_against_the_top_on_the_structures_mesh": -0.21, "parting_N17–Si18_Å": 3.75, "bonded": "N to 1 Co and 1 Si; Si to 1 Co and 1 Si; H to 1 Co (×2)"}}, "at_the_top": {"bonds_to_the_slab_Å": {"N6–Si(s)": [1.94], "N6–Co(s)": [2.2], "Si18–Co(s)": [2.31], "Si18–Si(s)": [2.47], "H20–Co(s)": [1.59]}, "own_bonds_Å": {"C1–C5": 1.52, "C5–N6": 1.44, "N6–C7": 1.54, "C7–C9": 1.52, "C7–C13": 1.54, "C5–N17": 1.3, "Si18–H19": 1.49, "Si18–H20": 1.7, "Si18–H21": 1.5, "N17–C22": 1.46, "C22–H23": 1.14, "C22–C24": 1.53, "C22–C28": 1.52}, "bader_charge_e": -0.63, "bader_charges_e": {"C1": 0.01, "C5": 0.93, "N6": -1.25, "C7": 0.29, "C9": 0.02, "C13": 0.02, "N17": -1.12, "Si18": 1.81, "C22": 0.35, "C24": 0.03, "C28": 0.02}, "work_function_eV": {"clean": 4.79, "with_it": 4.14}, "d_band_centre_of_the_bonded_atoms_when_clean_eV": -1.05, "largest_move_of_a_slab_atom_Å": 0.19, "wavenumbers_cm-1": "88i 66 73 78 110 119 139 153 156 175 178 193 215 230 242 242 281 294 305 311 339 364 384 400 442 467 475 494 525 577 614 627 672 772 805 847 882 889 908 919 929 943 945 996 1017 1071 1077 1098 1108 1132 1140 1152 1162 1196 1222 1290 1300 1317 1337 1356 1358 1364 1370 1401 1403 1416 1419 1424 1435 1441 1448 1463 1501 1599 2124 2165 2405 2781 2911 2920 2948 2948 2960 2970 2976 2999 3009 3016 3021 3025 3045 3054 3057", "structure_Å": "C1 0.00 0.00 2.80; H2 0.32 0.84 2.17; H3 -1.09 -0.06 2.71; H4 0.27 0.25 3.84; C5 0.68 -1.29 2.38; N6 -0.18 -2.30 1.80; C7 -1.35 -2.59 2.75; H8 -2.10 -1.79 2.58; C9 -2.04 -3.92 2.49; H10 -2.67 -4.18 3.36; H11 -1.33 -4.74 2.32; H12 -2.72 -3.88 1.61; C13 -0.96 -2.59 4.23; H14 -0.29 -1.77 4.52; H15 -0.48 -3.53 4.52; H16 -1.88 -2.48 4.82; N17 1.95 -1.40 2.64; Si18 3.10 1.06 2.12; H19 2.23 1.28 3.30; H20 3.02 2.63 1.50; H21 4.50 1.01 2.65; C22 2.71 -2.65 2.64; H23 2.71 -3.10 1.59; C24 2.13 -3.72 3.57; H25 1.16 -4.09 3.21; H26 2.01 -3.33 4.59; H27 2.82 -4.58 3.60; C28 4.16 -2.36 3.02; H29 4.75 -3.28 3.00; H30 4.20 -1.93 4.03; H31 4.62 -1.64 2.33; Si(s) 0.41 -3.19 0.18; Co(s) -0.62 -1.09 0.01; Si(s) 3.51 -0.17 0.01; Co(s) 2.57 2.04 0.10"}}, "notes": ["Whatever has over nine atoms other than H is in a wider cell than the rest. Each energy is taken against its own cell's clean slab."], "doubts": ["Some of these results are doubtful; see the notes after them."], "notes_on_the_results": {"doubts": ["On PET-MAD the molecule broke as it landed in 14 of 112 tries, so it probably also has a faster way to split than this one."]}, "run_times": ["a search for a fragment's poses with the learned potential PET-MAD (159 atoms): 2,349 s on 16 vCPUs (AMD EPYC).", "a search for a step's saddles with the learned potential PET-MAD (159 atoms): 4,886 s on 16 vCPUs (Intel Xeon).", "rev-vdW-DF2 search for a saddle and its ends in our DFT code, with the learned potential PET-MAD choosing the steps, 2 runs (159 atoms): 1,120 to 3,954 s each on 16 vCPUs (AMD EPYC, Intel Xeon).", "rev-vdW-DF2 relaxation of a slab in our DFT code (128 atoms): 64 s on 16 vCPUs (AMD EPYC).", "rev-vdW-DF2 single point on a slab in our DFT code, with a search for lower electronic states, 3 runs (128 to 159 atoms): 39 to 1,917 s each on 16 vCPUs (AMD EPYC).", "r²SCAN+rVV10 single point on a slab in our DFT code, with a search for lower electronic states, 2 runs (128 to 159 atoms): 226 to 301 s each on 16 vCPUs (AMD EPYC).", "optB88-vdW single point on a slab in our DFT code, with a search for lower electronic states, 2 runs (128 to 159 atoms): 64 to 85 s each on 16 vCPUs (AMD EPYC).", "RPBE single point on a slab in our DFT code, with a search for lower electronic states, 2 runs (128 to 159 atoms): 42 to 97 s each on 16 vCPUs (AMD EPYC).", "searches for saddles and their ends with a learned potential, and not DFT (159 atoms): 27 s on one shared H100.", "rev-vdW-DF2 force constants of an adsorbate by finite differences in our DFT code, 6 runs (159 atoms): 914 to 4,661 s each on 16 vCPUs (AMD EPYC, Intel Xeon)."]}